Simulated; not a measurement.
{"formula": "MgPd4Au3", "space_group": "I4/mmm", "property": "optical response and colour of a metal", "method": {"name": "r²SCAN", "program": "dft", "known_error": "In our tests on 21 metals, its reflectance near 633 nm missed the measured one by 4 percentage points in the median, but by 19 to 28 in copper, TiN and AuAl₂, and in an earlier test by 38 in VN."}, "notes": ["The spectrum is that of independent particles, without local fields or spin–orbit coupling. The free electrons' damping isn't calculated, but taken as 0.1 eV. The transitions between bands are smeared by 0.1 eV, and their lifetimes, which would smooth peaks and dips, are left out.", "A reflectance is a flat surface's at normal incidence, and the colour is that of its mirror reflection in daylight. They and ε are means over polarisations. The film is free-standing and has that mean ε, and the sunlight is AM1.5G. The sphere is far smaller than the wavelength, and a value for a range is a mean over photon energy.", "r²SCAN puts the filled d bands of Au too high, so any transitions from them begin too low, in a true metal by some tenths of an eV.", "The lowest plasmon is taken as the first energy at which ε₁ rises through zero with an ε₂ under 2, or under 5 if that zero is sharp."], "structure": {"cell": {"a": 4.035, "c": 15.687}, "sites": [["Mg", "2a", 0, 0, 0], ["Pd", "8g", 0, 0.5, 0.1224], ["Au", "2b", 0, 0, 0.5], ["Au", "4e", 0, 0, 0.2511]], "relaxed_in": "r²SCAN", "starting_structure": "a calculated one from the Alexandria database"}, "values": {"unscreened_plasma_energy_of_free_electrons_eV": 4.96, "least_unscreened_plasma_energy_over_polarisations_eV": 4.76, "polarisation_of_plasmon_and_onset": "none, as they are those of the mean ε", "lowest_plasmon_eV": null, "interband_onset_eV": null, "reflectance_percent": {"450 nm": 54, "550 nm": 56, "633 nm": 60, "650 nm": 61}, "permittivity_at_633_nm": {"ε1": -7.0, "ε2": 16}, "interband_ε2": {"0.5 eV": 88, "0.75 eV": 62, "1 eV": 34, "1.25 eV": 25, "1.5 eV": 20, "2 eV": 16, "3 eV": 11, "5 eV": 4.8}, "plasmonic_quality_−ε1/ε2_at_633_nm": 0.43, "colour_CIELAB": {"L*": 80, "a*": 2, "b*": 3, "C*": 4}, "sunlight_absorbed_by_an_opaque_piece_percent": 35, "daylight_through_a_10_nm_film_percent": 29, "width_of_hyperbolic_range_eV": 0.0, "absorption_of_a_small_sphere_in_water_um2_per_um3": {"400 to 700 nm": 20, "700 to 1350 nm": 5.0}, "mean_interband_ε2_from_800_to_2500_nm": 43}, "ground_state": {"method": "r²SCAN", "program": "dft", "energy_above_hull_meV_per_atom": 11, "magnetic_order": "none"}, "notes_on_the_results": {"notes": ["The free electrons' plasma energy is 4.96 eV (5.1 across c and 4.8 along c). The mean ε₁ first rises through zero at 7.23 eV, but with an ε₂ of 3.1 that is too damped to count as a plasmon. With such a loss a zero counts only if its width is under a fifth of its energy, and this one's width is 5.83 eV. The mean ε has no plasmon up to 24 eV.", "The mean ε₂ of the transitions between bands is already over 1 at 0.3 eV, the lowest energy that is looked at, so no onset is given.", "The absorption of a small sphere of it in water has no strong, clear peak between 0.5 and 5 eV, but rises to 88 μm² per μm³ by 5 eV. The sphere's plasmon needs ε₁ near −3.5 and a small ε₂.", "From 6.92 eV to 7.43 eV, ε₁ is negative for one polarisation and positive for another, and that is the widest of several such stretches. But to count as hyperbolic it has to be larger in size than ε₂ in both, and no such range is 0.05 eV wide. Within that stretch it comes nearest at 7.29 eV, where ε is 0.21 + 3.1i across c and −0.20 + 2.9i along c."]}, "run_times": {"this_property": ["r²SCAN single point with independent-particle optics (8 atoms, 512 k-points, 129 bands, k·p interpolation between the k-points): 96 s on 4 vCPUs (AMD EPYC)."]}}